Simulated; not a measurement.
{"formula": "Rh2Au3Zn4", "space_group": "P-3m1", "property": "electric field gradients and quadrupole couplings", "method": {"name": "r²SCAN", "program": "dft", "known_error": "These runs use's own PAW data, which differ from the ground state's."}, "notes": ["The gradients are for atoms at rest. Vzz is the tensor's principal value of largest size. A coupling is the size of eQVzz/h, for the isotope's tabulated quadrupole moment Q (Stone, IAEA, INDC(NDS)-0833, 2021). A site's number counts its element's sites in the structure's order.", "Spin–orbit coupling is left out, which can move the gradients at and beside Au. In our tests it moved some heavy elements' by next to nothing, and Bi's in Bi₂Se₃ by over half."], "caution": "Some of these results are doubtful; see the notes after them.", "structure": {"cell": {"a": 4.304, "c": 8.268}, "sites": [["Rh", "2d", "1/3", "2/3", 0.2064], ["Au", "1a", 0, 0, 0], ["Au", "2d", "1/3", "2/3", 0.5783], ["Zn", "2c", 0, 0, 0.3233], ["Zn", "2d", "1/3", "2/3", 0.891]], "relaxed_in": "r²SCAN", "starting_structure": "a calculated one from the Alexandria database"}, "values": {"sites": {"Rh": {"Vzz_1e21_V_per_m2": -0.98, "asymmetry": 0.0}, "Au1": {"Vzz_1e21_V_per_m2": 3.8, "asymmetry": 0.0, "Vzz_axis": "along c (towards a neighbouring Zn)", "isotope": "197Au", "quadrupole_coupling_size_MHz": 50.2, "highest_NQR_line_MHz": 25.1}, "Au2": {"Vzz_1e21_V_per_m2": -1.66, "asymmetry": 0.0, "Vzz_axis": "along c (towards a neighbouring Zn)", "isotope": "197Au", "quadrupole_coupling_size_MHz": 22.0, "highest_NQR_line_MHz": 11.0}, "Zn1": {"Vzz_1e21_V_per_m2": 4.15, "asymmetry": 0.0, "isotope": "67Zn", "quadrupole_coupling_size_MHz": 12.2, "highest_NQR_line_MHz": 3.67}, "Zn2": {"Vzz_1e21_V_per_m2": -0.41, "asymmetry": 0.0, "isotope": "67Zn", "quadrupole_coupling_size_MHz": 1.22, "highest_NQR_line_MHz": 0.366}}}, "ground_state": {"method": "r²SCAN", "program": "dft", "energy_above_hull_meV_per_atom": 59, "magnetic_order": "none"}, "notes_on_the_results": {"notes": ["At Au2, a coarser mesh of k-points changes the gradient by 5%.", "By Löwdin's projections in the DFT code, Au1's d orbitals hold 9.75 electrons, and dxy + dx²−y² − (dxz + dyz)/2 − dz² is 0.00, with z along the axis of Vzz; Au2's d orbitals hold 9.76 electrons, and dxy + dx²−y² − (dxz + dyz)/2 − dz² is 0.00, with z along the axis of Vzz. These counts move charge from anions to cations, so they compare only between sites with like neighbours, and to about 0.03 electron. A positive imbalance makes Vzz more positive, but uneven p orbitals, which aren't counted, often outweigh it.", "The gradient at Au1 and Au2 is less sure than the known error says. Those of linear gold(I) were 11 to 38% too small, and those of square-planar gold(III) up to 1.9 mm/s off, most of all where the measured one is near zero.", "At Rh, Zn1 and Zn2, a coarser mesh of k-points may change the gradient by up to a quarter, or by 0.04 × 10²¹ V/m² where it is small."]}, "run_times": {"this_property": ["r²SCAN single point with electric field gradients (9 atoms, 3,630 k-points): 76 s on 4 vCPUs (Intel Xeon).", "r²SCAN single point with electric field gradients on a coarser k-mesh as a check (9 atoms, 1,800 k-points): 31 s on 4 vCPUs (Intel Xeon).", "r²SCAN single point (9 atoms, 882 k-points): 17 s on 4 vCPUs (AMD EPYC).", "Together these used 8.3 vCPU-minutes."]}}